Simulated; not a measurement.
{"formula": "CoF2", "space_group": "P4_2/mnm", "property": "relaxed structure and formation energy", "method": {"name": "r²SCAN+U (U = 2.3 eV on Co)", "program": "dft", "known_error": "On oxides and halides with a U in our tests, it missed measured formation enthalpies by 0.03 eV per atom and volumes by 1% on average. Its competing phases and elements may have used one too. Put on one zero, their energies agreed within 0.13 meV per atom in nine of ten, but about one magnetic run in fifty ended in another state."}, "notes": ["A learned potential took the relaxation's first steps, and DFT finished it. No distortion of lower symmetry was looked for, except any that an order of spins or orbitals brings, so the crystal may be unstable against one.", "The hull is built from a list of measured and predicted phases of these elements, in the same method. Most of those were relaxed by a learned potential and then loosely by DFT, which in a few left the potential's cell as it was.", "The energies of the metals with a U, and of O₂, F₂ and Cl₂, each have a shift that is fitted to measured formation enthalpies.", "In our tests on fluorides of Cr and Co, the method favoured the metal's higher valence by about 0.2 eV per metal atom, which bears on the energy above the hull.", "The formation energy is relative to Co's fitted energy and F₂'s fitted energy.", "In our tests on five chlorides and bromides, the gap in r²SCAN with a U was up to 1.5 eV too narrow. We have tested no fluoride, whose gap may be several eV too narrow.", "r²SCAN+U can choose the wrong magnetic order, or give one to a crystal that really has none."], "caution": "Some of these results are doubtful; see the notes after them.", "structure": {"cell": {"a": 4.69, "c": 3.189}, "sites": [["Co", "2a", 0, 0, 0], ["F", "4f", 0.3043, 0.3043, 0]], "relaxed_in": "r²SCAN+U (U = 2.3 eV on Co)", "before_relaxation": {"source": "a measured one from the Crystallography Open Database", "space_group": "P4_2/mnm", "cell": {"a": 4.696, "c": 3.179}, "sites": [["Co", "2a", 0, 0, 0], ["F", "4f", 0.3034, 0.3034, 0]]}}, "values": {"formation_energy_eV_per_atom": -2.363, "energy_above_hull_meV_per_atom": 0, "band_gap_eV": 3.83, "gap_is_direct": false, "least_direct_gap_eV": 3.86, "density_g_per_cm3": 4.59, "volume_Å3_per_atom": 11.69, "magnetic_order": "antiferromagnetic", "kind_of_order_is_decided_in_this_method": true, "net_moment_μB_per_formula_unit": 0.0, "dimensions_of_bonding": 3, "is_polar": false, "nearest_neighbours_Å": {"Co–F": 2.02}, "neighbours": {"Co": "6 F (2 at 2.02 and 4 at 2.06 Å) [CoF₆ octahedron, angles 78 to 102°]", "F": "3 Co (1 at 2.02 and 2 at 2.06 Å)"}, "shortest_distances_of_other_pairs_Å": {"Co–Co": 3.19}, "lowest_mixture_of_other_formulas": [{"formula": "Co2F5", "space_group": "Fdd2", "share_of_atoms": 0.933, "formation_energy_eV_per_atom": -2.141, "structure_is_from": "OQMD"}, {"formula": "Co", "share_of_atoms": 0.067}], "energy_above_that_mixture_meV_per_atom": -365}, "measured": ["Measured at 293 K: a = 4.696 Å and c = 3.179 Å (O'Toole and Streltsov, Acta Crystallographica B, 2001; COD 2103614). The relaxed volume is 0.1% larger. In the measured cell, the relaxed fractional coordinates put every atom within 0.01 Å of its measured place.", "The measured enthalpy of formation is −2.324 eV per atom, at 298 K, from the emf of solid-electrolyte cells, taken here to be of the form with space group P4_2/mnm (Jacob and Hajra, Bulletin of Materials Science, 1987).", "The measured magnetic order is antiferromagnetic, at low temperature (quoted by Chatterji et al., arXiv:1301.5788, 2013).", "The measured ordered moment of its Co atoms is 2.57 μB, at a low temperature (quoted by Chatterji and Hansen, arXiv:1106.1349, 2011).", "The measured Néel temperature is 38 K, by inelastic neutron scattering, on a powder (Chatterji et al., arXiv:1301.5788, 2013).", "The measured direction of the moments is along c (quoted by Chatterji et al., arXiv:1301.5788, 2013).", "The measured bulk modulus is 104 GPa, at room temperature, by x-ray diffraction under pressure (Barreda-Argüeso et al., Physical Review B, 2013).", "The measured isotropic shear modulus is 39.2 GPa, at room temperature, from the elastic constants, on a single crystal (assessed by Jones, thesis, 1976). In a magnet, the spins and their domains can soften a measured modulus.", "The measured Debye temperature is 428 K, from room-temperature elastic constants, on a single crystal (assessed by Jones, thesis, 1976).", "The measured heat capacity is 22.93 J/(K·mol of atoms), at 298 K, from a thermochemical table (quoted by the CRC Handbook of Chemistry and Physics, 2000).", "The measured standard entropy is 27.33 J/(K·mol of atoms), at 298 K, from a thermochemical table (quoted by the CRC Handbook of Chemistry and Physics, 2000).", "The measured static permittivity is 4.91, along c, at room temperature, by infrared reflectivity, on a single crystal (Dubrovin et al., arXiv:2406.15574, 2024).", "The measured static permittivity is 5.79, in the basal plane, at room temperature, by infrared reflectivity, on a single crystal (Dubrovin et al., arXiv:2406.15574, 2024).", "The measured electronic permittivity is 2.25, in the basal plane, at room temperature, by infrared reflectivity, on a single crystal (Dubrovin et al., arXiv:2406.15574, 2024).", "A measured enthalpy of formation is usually for about 298 K, and from the elements in their standard states. It includes zero-point motion and the heat that the compound and its elements take up from 0 K, which a calculated formation energy leaves out.", "A real order can be non-collinear, or repeat over a longer distance than any of the few arrangements that are calculated.", "An ordered moment that is measured by neutrons includes the orbital part, and in an antiferromagnet is lowered by zero-point fluctuations of the spins, while a calculated one is the spin within a sphere.", "Measured: density 4.46 g/cm³ (298 K).", "Measured: density 4.46 g/cm³ (tetragonal).", "Measured: formation enthalpy -692 kJ/mol (single crystal, 298 K).", "Measured: formation enthalpy -671.5 kJ/mol (298.15 K).", "Measured: formation enthalpy -671.5 kJ/mol (tetragonal, 298 K).", "Measured: volume 11.69 Å³/atom (diffraction)."], "notes_on_the_results": {"notes": ["Through its 6 F, Co shares edges with 2 Co, and corners with 8 Co (Co–F–Co 129°).", "Another structure of this formula, one built by analogy with a form of MnF₂, in space group Pbcn, lies 14 meV per atom above the crystal.", "The relaxed crystal is itself among the listed phases, one from the Materials Project, and the Materials Project or the COD lists a sample in its space group.", "The lowest calculated mixture of competing phases rests on the fitted energy of Co, with which that metal's compounds are usually off by 0.1 eV for each of its atoms, and seldom by over 0.3. Alloys and other metal-rich compounds of Co are left out in r²SCAN+U, and one of them might lower the mixture.", "Occupations of the d shells' natural orbitals, out of 1 for each spin, with U = 2.3 eV on Co: Co, majority 1.00 × 5 and minority 1.00 × 2, 0.09, 0.08, 0.03.", "The electrons with a U may settle in several states, and this is the lowest that a search found in this cell.", "The band gap is indirect, from M to A. The least direct gap lies at R."]}, "run_times": {"relaxation_and_ground_state": ["r²SCAN+U single point, 18 runs: from 4 s (6 atoms, 175 k-points, spin-polarised) to 16 s (24 atoms, 32 k-points, spin-polarised, light settings) on 4 vCPUs (AMD EPYC), summing to 2.4 min.", "r²SCAN+U search for the lowest filling of the orbitals, 2 runs (6 atoms, 45 k-points, spin-polarised, light settings): 4 to 23 s each on 4 vCPUs (AMD EPYC).", "r²SCAN+U relaxation (6 atoms, 175 k-points, spin-polarised, 5 steps): 8 s on 4 vCPUs (AMD EPYC).", "r²SCAN+U relaxation (6 atoms, 512 k-points, spin-polarised, 5 steps): 11 s on 16 vCPUs (AMD EPYC).", "r²SCAN+U single point with band energies, 2 runs (6 atoms, 512 k-points, spin-polarised): 11 s (bands at 48 k-points) and 17 s (bands at 166 k-points) on 4 vCPUs (AMD EPYC).", "Together these used 17 vCPU-minutes."]}}